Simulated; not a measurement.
{"title": "Si₃H₈(g) → Si₂H₅* + SiH₃*, at two neighbouring rebonded atoms at a step's foot (bare Si and bare Si) on otherwise H-covered Si(001)-2×1 with rebonded SB steps", "sort": "dissociative adsorption", "process": "epitaxy on Si from the vapour, or its doping, pretreatment or contamination", "equation": "Si₃H₈(g) → Si₂H₅* + SiH₃*", "surface": "H-covered Si(001)-2×1 with rebonded SB steps: a strip of the top layer, three dimers long, that repeats every eight surface spacings. The steps cross its dimer rows, and the lower terrace's first atoms are bonded to their edges. Each dangling bond bears H, except at the reacting site. The site is two neighbouring rebonded atoms at a step's foot (Si and Si), which are bare. What it costs to uncover a site isn't counted. In the equation, * marks a group on the surface.", "molecules": ["trisilane"], "series": [{"series": "dissociative adsorption, as the face changes (reaction: Si₃H₈(g) → Si₂H₅* + SiH₃*; crystal: Si; cover of the other sites: H)", "what_changes": "the face", "here": "(001)-2×1 with rebonded SB steps, at two neighbouring rebonded atoms at a step's foot (bare Si and bare Si)"}, {"series": "dissociative adsorption, as the reaction changes (crystal: Si; face: (001)-2×1 with rebonded SB steps; cover of the other sites: H; at two neighbouring rebonded atoms at a step's foot (bare Si and bare Si))", "what_changes": "the reaction", "here": "Si₃H₈(g) → Si₂H₅* + SiH₃*"}, {"series": "dissociative adsorption, as the site changes (reaction: Si₃H₈(g) → Si₂H₅* + SiH₃*; crystal: Si; face: (001)-2×1 with rebonded SB steps; cover of the other sites: H)", "what_changes": "the site", "here": "at two neighbouring rebonded atoms at a step's foot (bare Si and bare Si)"}], "method": {"slab": "The slab has 7 atomic layers, and was built at the bulk's r²SCAN+rVV10 lattice constants. Its lowest two layers are held, as is the underside's ending of H. The top's reconstruction and cover were chosen, and weren't tested against others. For this record DFT relaxed all but the 128 held atoms of the slab's 294 (Si₂₀₄H₉₀), in a periodic cell of 15.37 by 30.75 Å at 90° (4.73 nm²) that is 25 Å high.", "dft": "Plane-wave PAW DFT in our DFT code, with a cutoff of 510 eV (around which the plane waves fade out), the single k-point (0.25, 0.25), Gaussian smearing of 0.02 eV and a dipole correction. Each gas is one molecule in a box, at the same cutoff. Structures were converged on r²SCAN+rVV10's own forces, to 0.03 eV/Å unless a doubt says otherwise, by our optimiser, in which a learned potential only chooses the next point. Each energy is then a single point with a search for lower electronic states, magnetic ones included. The values in HSE06-D3(BJ), rev-vdW-DF2 and RPBE are such single points on r²SCAN+rVV10's structures, and not those methods' own minima or saddles. RPBE has no dispersion term, so can put a state that dispersion binds, as it does a large adsorbed molecule, far too high.", "search": "Paths were searched with the potential PET-MAD (PET-MAD-S 1.6, learned from r²SCAN without spin), with D3(BJ) added. From 2 choices of reacting atoms it relaxed 144 poses with the bonds half made, tried to climb from 19 of them to saddles, and drove the bonds from 10 other starts, and found 6 paths, repeats included. 2 of the lowest paths were then tried in DFT. The record gives one that runs downhill from the gas if there is one, and otherwise the lowest, preferring those without side reactions. Each saddle has a negative curvature in DFT, and was followed down on both sides. A lower path, or another reaction altogether, may exist. Any barrier between the gas and the path's start wasn't searched for in DFT. For the adsorbed gas, DFT also began from a like step's form, with this step's elements put in and relaxed on a learned potential.", "zero_point_terms": "They are harmonic, from the vibrations of 18 atoms at and around the reacting bonds, with all the others held. Each is for r²SCAN+rVV10's own states, and needn't suit a method whose value is between others."}, "known_errors": ["This sort of step missed our check against measurements. Against 3 measured activation energies of hydrides' and HCl's sticking on Si(001) and Ge(001), with zero-point terms added and the lowest of our mechanisms for each, r²SCAN+rVV10 was off by 0.33 eV on average (98% of their mean size), and too low in each. On the same structures the error was 0.26 eV (77%) in HSE06-D3(BJ), 0.21 eV (62%) in rev-vdW-DF2, 0.19 eV (57%) in RPBE. An apparent activation energy of sticking is only a rough measure of the saddle's energy from the gas.", "In 94 random steps of this kind, a second search with two to four times the tries found a path more than 0.1 eV lower, or one with no barrier, in 6, where barriers averaged 1.0 eV. Six slower ones hadn't ended, and neither search can find a mechanism that wasn't among its routes.", "On our structures, mostly of non-metals, VASP's single points repeated 133 of r²SCAN+rVV10's barriers to 0.008 eV on average (1% of their mean size), and 159 reaction energies to 0.012 eV (1%). A finer k-mesh moved such values by under 0.01 eV on average (under 1%), and by 0.17 eV at most.", "Energies are electronic ones, extrapolated to no smearing, with no zero-point, thermal or entropy terms and no spin–orbit coupling. They hold for this slab and coverage, and the slab's size wasn't varied for this case."], "doubts": ["Some of these results are doubtful; see the notes after them."], "reacting_bonds": {"site_and_mechanism": "Si₂H₅ goes to a surface Si atom and SiH₃ to the other", "bonds_to_form": ["Si295–Si24", "Si296–Si23"], "bonds_to_break": ["Si295–Si296"]}, "outcome": "One saddle was found on the path.", "values": [{"quantity": "barrier", "definition": "The energy of the saddle less that of the adsorbed complex. The path itself starts 0.08 eV above the latter, and no barrier between those two was calculated.", "eV": {"r²SCAN+rVV10": 0.32, "HSE06-D3(BJ)": 0.31, "rev-vdW-DF2": 0.32, "RPBE": 0.28}, "agreement": "The slab's 3 methods with dispersion span 0.01 eV, or 3% of r²SCAN+rVV10's value.", "zero_point_term_to_add_eV": {"r²SCAN+rVV10": -0.01}}, {"quantity": "saddle's energy from the gas", "definition": "The energy of the saddle less that of the reactants apart. It's negative where the saddle lies below the gas's level.", "eV": {"r²SCAN+rVV10": -0.29, "HSE06-D3(BJ)": -0.61, "rev-vdW-DF2": -0.51, "RPBE": 0.51}, "agreement": "The slab's 3 methods with dispersion agree on the sign, and span 0.32 eV, or 110% of r²SCAN+rVV10's value. RPBE, without dispersion, has the opposite sign to r²SCAN+rVV10.", "zero_point_term_to_add_eV": {"r²SCAN+rVV10": -0.01}}, {"quantity": "reverse barrier", "definition": "The energy of the saddle less that of the path's end.", "eV": {"r²SCAN+rVV10": 2.53, "HSE06-D3(BJ)": 2.5, "rev-vdW-DF2": 2.32, "RPBE": 2.48}, "agreement": "The slab's 3 methods with dispersion span 0.21 eV, or 8% of r²SCAN+rVV10's value.", "zero_point_term_to_add_eV": {"r²SCAN+rVV10": -0.06}}, {"quantity": "largest rise", "definition": "Each method's own largest rise from one state to a later one, between the reactants and the products, among the states that it calculated. In r²SCAN+rVV10 it's from the adsorbed complex to the saddle.", "eV": {"r²SCAN+rVV10": 0.32, "HSE06-D3(BJ)": 0.31, "rev-vdW-DF2": 0.32, "RPBE": 0.51}, "agreement": "The slab's 3 methods with dispersion span 0.01 eV, or 3% of r²SCAN+rVV10's value.", "zero_point_term_to_add_eV": {"r²SCAN+rVV10": -0.01}}, {"quantity": "adsorption energy", "definition": "The energy of the adsorbed complex less that of the reactants apart. It's negative where the gas binds, before it reacts. Only places near the reacting sites were searched.", "eV": {"r²SCAN+rVV10": -0.61, "HSE06-D3(BJ)": -0.91, "rev-vdW-DF2": -0.83, "RPBE": 0.23}, "agreement": "The slab's 3 methods with dispersion agree on the sign, and span 0.30 eV, or 49% of r²SCAN+rVV10's value. RPBE, without dispersion, has the opposite sign to r²SCAN+rVV10.", "zero_point_term_to_add_eV": {"r²SCAN+rVV10": 0.0}}, {"quantity": "reaction energy", "definition": "The energy of the path's end less that of the reactants apart. It's negative where the step releases energy. The product is the minimum in which this path ends, and may not be the lowest.", "eV": {"r²SCAN+rVV10": -2.81, "HSE06-D3(BJ)": -3.1, "rev-vdW-DF2": -2.83, "RPBE": -1.97}, "agreement": "The slab's 3 methods with dispersion agree on the sign, and span 0.29 eV, or 10% of r²SCAN+rVV10's value. RPBE, without dispersion, has the same sign as r²SCAN+rVV10.", "zero_point_term_to_add_eV": {"r²SCAN+rVV10": 0.05}}, {"quantity": "reaction energy to the lowest product found", "definition": "The same equation's energy, to the lowest product of a separate search over sites and conformers, which a learned potential proposed and DFT relaxed. No path to that product was calculated. This case's series take this value. Its route or site, before it relaxed: Si₂H₅ goes to a surface Si atom and SiH₃ to the other. In it Si23 is bonded to Si295, Si55, Si54 and Si27; Si24 is bonded to Si296, Si55, Si56 and Si28; Si295 is bonded to H305, H304, Si300 and Si23; Si296 is bonded to H299, H298, H297 and Si24.", "eV": {"r²SCAN+rVV10": -2.86, "HSE06-D3(BJ)": -3.15, "rev-vdW-DF2": -2.87, "RPBE": -1.98}, "agreement": "The slab's 3 methods with dispersion agree on the sign, and span 0.29 eV, or 10% of r²SCAN+rVV10's value. RPBE, without dispersion, has the same sign as r²SCAN+rVV10."}], "rate_constants": {"about": "log₁₀ of rates in s⁻¹ over one saddle at one site, by harmonic transition-state theory. Each takes its method's energies, and r²SCAN+rVV10's quantum vibrations of the atoms that the zero-point terms cover, with those under 50 cm⁻¹ raised to that. The spread is that of the methods with dispersion. It isn't the whole error, since tunnelling, other paths, anharmonic motion and the other atoms' entropy are left out. None is given where a barrier is too low for the theory, or from a molecule that the method binds by under 3kT. They haven't been checked against measurements, and aren't rates of growth or etching.", "tables": [{"of": "From the gas over the saddle. It's for a free site and an ideal gas at 1 Torr, and holds while adsorbed molecules mostly desorb again. None is given where they would mostly fill the site.", "rates": [{"celsius": 400, "log10_per_second": {"r²SCAN+rVV10": 2.7, "HSE06-D3(BJ)": null, "rev-vdW-DF2": 4.4, "RPBE": -3.3}}, {"celsius": 600, "log10_per_second": {"r²SCAN+rVV10": 2.3, "HSE06-D3(BJ)": 4.2, "rev-vdW-DF2": 3.6, "RPBE": -2.3}, "spread_in_decades": 1.9}, {"celsius": 800, "log10_per_second": {"r²SCAN+rVV10": 2.2, "HSE06-D3(BJ)": 3.7, "rev-vdW-DF2": 3.2, "RPBE": -1.6}, "spread_in_decades": 1.5}, {"celsius": 1000, "log10_per_second": {"r²SCAN+rVV10": 2.1, "HSE06-D3(BJ)": 3.3, "rev-vdW-DF2": 3.0, "RPBE": -1.1}, "spread_in_decades": 1.2}]}, {"of": "From the adsorbed complex over the saddle. The molecule can desorb instead, so this doesn't rank gases by how readily they react.", "rates": [{"celsius": 400, "log10_per_second": {"r²SCAN+rVV10": 10.7, "HSE06-D3(BJ)": 10.8, "rev-vdW-DF2": 10.7, "RPBE": null}, "spread_in_decades": 0.1}, {"celsius": 600, "log10_per_second": {"r²SCAN+rVV10": 11.3, "HSE06-D3(BJ)": 11.3, "rev-vdW-DF2": 11.3, "RPBE": null}, "spread_in_decades": 0.0}, {"celsius": 800, "log10_per_second": {"r²SCAN+rVV10": 11.6, "HSE06-D3(BJ)": 11.7, "rev-vdW-DF2": 11.6, "RPBE": null}, "spread_in_decades": 0.1}, {"celsius": 1000, "log10_per_second": {"r²SCAN+rVV10": 11.9, "HSE06-D3(BJ)": 11.9, "rev-vdW-DF2": 11.9, "RPBE": null}, "spread_in_decades": 0.0}]}, {"of": "Backwards from the path's end over the saddle.", "rates": [{"celsius": 400, "log10_per_second": {"r²SCAN+rVV10": -5.9, "HSE06-D3(BJ)": -5.7, "rev-vdW-DF2": -4.3, "RPBE": -5.5}, "spread_in_decades": 1.6}, {"celsius": 600, "log10_per_second": {"r²SCAN+rVV10": -1.6, "HSE06-D3(BJ)": -1.4, "rev-vdW-DF2": -0.4, "RPBE": -1.3}, "spread_in_decades": 1.2}, {"celsius": 800, "log10_per_second": {"r²SCAN+rVV10": 1.1, "HSE06-D3(BJ)": 1.2, "rev-vdW-DF2": 2.1, "RPBE": 1.3}, "spread_in_decades": 1.0}, {"celsius": 1000, "log10_per_second": {"r²SCAN+rVV10": 2.9, "HSE06-D3(BJ)": 3.0, "rev-vdW-DF2": 3.8, "RPBE": 3.1}, "spread_in_decades": 0.9}]}]}, "notes": ["HSE06-D3(BJ)'s values are less sure, since the program warned of the saddle and the adsorbed complex (dispersion reference change)."], "states": {"about": "All of these are r²SCAN+rVV10's, unless a key names another method. An atom's number is its place in the cell, and a bonded neighbour is any atom within about 1.3 times the sum of the covalent radii, which at a saddle can be a mere contact. Energies count from the surface before the step, with any arriving gas far away. An imaginary wavenumber is from DFT's curvature along a direction that the optimiser's model gave, so its size is a lower limit. Stiff vibrations are the harmonic ones above 1300 cm⁻¹, of the atoms around the reacting bonds alone. Bader's charges are left out where their basins were doubtful, and on a slab with covalent bonds between like atoms, where their signs can mislead. Löwdin's are on another scale, and are too positive by the electrons that their orbitals miss, as their mean shows. Atoms' moments are Hirshfeld's. A slab's gap and edges are those of the whole thin slab at its k-points, surface states and underside included, so they aren't the material's own. Those points omit Γ, so they can overstate even the slab's gap, and serve only to compare states. Where a molecule has no bound empty level, its LUMO is a state of its box. The dipole is the whole cell's, and is positive where its positive end is on top.", "in_order": [{"state": "the surface before the step", "is": "a minimum", "bonded_neighbours_Å": {"Si23": "Si55 2.37, Si54 2.38, Si27 2.50", "Si24": "Si55 2.37, Si56 2.38, Si28 2.50"}, "loewdin_charges_e": {"Si23": 0.04, "Si24": 0.04, "mean of all atoms": 0.04}, "moments_muB": {"cell": 0.0, "Si24": -0.59, "Si23": 0.59}, "gap_eV": {"r²SCAN+rVV10": 1.2, "HSE06-D3(BJ)": 1.56}, "band_edges_from_the_vacuum_eV": {"r²SCAN+rVV10": {"highest_filled": -5.09, "lowest_empty": -3.89}, "HSE06-D3(BJ)": {"highest_filled": -5.27, "lowest_empty": -3.71}}, "dipole_e_Å": 0.45}, {"state": "the arriving gas", "is": "a molecule of Si₃H₈", "lengths_Å": {"Si295–Si296": 2.34}, "stiff_vibrations_per_cm": [2191, 2198, 2209, 2213, 2217, 2218, 2220, 2222], "bonded_neighbours_Å": {"Si295": "H305 1.49, H304 1.49, Si296 2.34, Si300 2.34", "Si296": "H297 1.48, H299 1.49, H298 1.49, Si295 2.34"}, "loewdin_charges_e": {"Si295": 0.24, "Si296": 0.4, "mean of all atoms": 0.05}, "homo_lumo_gap_eV": {"r²SCAN+rVV10": 6.35, "HSE06-D3(BJ)": 6.88}}, {"state": "the adsorbed complex", "is": "a minimum off the path, the lowest that was found with the gas whole, which may lie at another site", "energy_eV": -0.61, "lengths_Å": {"Si295–Si296": 2.34, "H303–Si24": 1.73, "Si300–Si24": 3.3}, "stiff_vibrations_per_cm": [1694, 2142, 2164, 2170, 2185, 2195, 2224, 2242], "bonded_neighbours_Å": {"Si24": "H303 1.73, Si55 2.36, Si56 2.39, Si28 2.49", "Si295": "H304 1.49, H305 1.50, Si300 2.32, Si296 2.34", "Si296": "H299 1.48, H297 1.49, H298 1.49, Si295 2.34", "Si300": "H301 1.48, H302 1.49, H303 1.61, Si295 2.32", "H303": "Si300 1.61, Si24 1.73"}, "loewdin_charges_e": {"Si24": 0.25, "Si295": 0.24, "Si296": 0.4, "Si300": 0.48, "H303": -0.11, "mean of all atoms": 0.04}, "gap_eV": {"r²SCAN+rVV10": 1.02, "HSE06-D3(BJ)": 1.39}, "dipole_e_Å": 0.62, "other_bonds_since_the_reactants": "Si24–H303 formed"}, {"state": "the path's start", "is": "a minimum", "energy_eV": -0.53, "lengths_Å": {"Si295–Si24": 3.52, "Si296–Si23": 3.8, "Si295–Si296": 2.34}, "stiff_vibrations_per_cm": [2159, 2164, 2180, 2185, 2191, 2195, 2202, 2208], "bonded_neighbours_Å": {"Si23": "Si55 2.37, Si54 2.38, Si27 2.50", "Si24": "Si55 2.37, Si56 2.38, Si28 2.50", "Si295": "H304 1.49, H305 1.49, Si296 2.34, Si300 2.35", "Si296": "H299 1.49, H298 1.49, H297 1.49, Si295 2.34"}, "loewdin_charges_e": {"Si23": 0.03, "Si24": 0.04, "Si295": 0.22, "Si296": 0.38, "mean of all atoms": 0.04}, "moments_muB": {"cell": 0.0, "Si23": 0.53, "Si24": -0.47}, "gap_eV": {"r²SCAN+rVV10": 1.18, "HSE06-D3(BJ)": 1.49}, "dipole_e_Å": 0.44}, {"state": "the saddle", "is": "a saddle", "energy_eV": -0.29, "lengths_Å": {"Si295–Si24": 2.99, "Si296–Si23": 2.95, "Si295–Si296": 2.39}, "angles_deg": {"Si296–Si295–Si24": 86, "Si295–Si296–Si23": 82}, "imaginary_wavenumber_per_cm": 238, "stiff_vibrations_per_cm": [2062, 2071, 2160, 2166, 2178, 2189, 2190, 2210], "bonded_neighbours_Å": {"Si23": "Si55 2.36, Si54 2.40, Si27 2.52", "Si24": "Si55 2.36, Si56 2.40, Si28 2.51", "Si295": "H304 1.49, H305 1.51, Si300 2.34, Si296 2.39", "Si296": "H299 1.49, H297 1.49, H298 1.51, Si295 2.39"}, "loewdin_charges_e": {"Si23": 0.05, "Si24": 0.02, "Si295": 0.21, "Si296": 0.36, "mean of all atoms": 0.04}, "moments_muB": {"cell": 0.0, "Si24": -0.24, "Si23": 0.24}, "gap_eV": {"r²SCAN+rVV10": 0.98, "HSE06-D3(BJ)": 1.3}, "dipole_e_Å": 0.36}, {"state": "the path's end", "is": "a minimum", "energy_eV": -2.81, "lengths_Å": {"Si295–Si24": 2.34, "Si296–Si23": 2.35, "Si295–Si296": 4.08}, "stiff_vibrations_per_cm": [2173, 2186, 2189, 2193, 2205, 2208, 2214, 2221], "bonded_neighbours_Å": {"Si23": "Si296 2.35, Si55 2.39, Si54 2.40, Si27 2.52", "Si24": "Si295 2.34, Si55 2.40, Si56 2.40, Si28 2.51", "Si295": "H305 1.49, H304 1.49, Si24 2.34, Si300 2.35", "Si296": "H299 1.49, H298 1.49, H297 1.49, Si23 2.35"}, "loewdin_charges_e": {"Si23": 0.01, "Si24": 0.04, "Si295": 0.25, "Si296": 0.4, "mean of all atoms": 0.04}, "gap_eV": {"r²SCAN+rVV10": 1.42, "HSE06-D3(BJ)": 1.85}, "dipole_e_Å": 0.47}]}, "structures": {"about": "Positions in Å of the reacting groups and the atoms that hold them, with the vacuum along +z. The slab is periodic in its plane, so two bonded atoms may be printed a cell apart. The minima and saddles are r²SCAN+rVV10's.", "the path's start": "Si23 7.70 10.66 13.69; Si24 11.51 10.66 13.68; Si27 7.75 13.15 13.56; Si28 11.47 13.15 13.55; Si54 5.76 9.87 12.55; Si55 9.60 9.83 12.53; Si56 13.46 9.87 12.56; Si295 10.11 10.25 16.88; Si296 9.21 8.21 16.17; H297 9.66 7.86 14.80; H298 9.69 7.14 17.09; H299 7.72 8.21 16.20; Si300 12.45 10.13 16.97; H301 13.08 11.38 16.45; H302 12.90 9.94 18.38; H303 12.95 8.98 16.18; H304 9.65 11.38 16.03; H305 9.58 10.50 18.25", "the saddle": "Si23 7.76 10.63 13.69; Si24 11.45 10.65 13.70; Si27 7.75 13.14 13.56; Si28 11.48 13.16 13.53; Si54 5.78 9.86 12.58; Si55 9.61 9.84 12.45; Si56 13.43 9.86 12.59; Si295 10.07 10.94 16.33; Si296 8.96 8.91 15.77; H297 9.26 8.09 14.56; H298 9.77 8.24 16.85; H299 7.56 8.72 16.24; Si300 12.30 10.86 17.05; H301 13.10 11.81 16.22; H302 12.49 11.22 18.48; H303 12.83 9.49 16.83; H304 9.70 12.23 15.69; H305 9.23 10.93 17.59", "the path's end": "Si23 7.70 10.61 13.76; Si24 11.52 10.64 13.75; Si27 7.75 13.12 13.58; Si28 11.47 13.14 13.55; Si54 5.77 9.89 12.54; Si55 9.61 9.85 12.53; Si56 13.46 9.88 12.56; Si295 11.53 10.24 16.05; Si296 7.52 9.55 15.85; H297 6.24 8.80 15.88; H298 8.63 8.58 16.04; H299 7.52 10.51 16.99; Si300 13.20 11.55 17.07; H301 13.67 12.61 16.13; H302 12.66 12.22 18.28; H303 14.37 10.73 17.47; H304 10.23 10.74 16.57; H305 11.67 8.81 16.43"}, "notes_on_the_results": {"doubts": ["One of the potential's lowest adsorbed complexes reacted as DFT relaxed it, by this step or another, so there may be a way with no barrier, or a deeper well before the saddle."]}, "run_times": ["relaxations with the learned potential PET-MAD and D3(BJ) (294 atoms): 71 s on 8 vCPUs (AMD EPYC).", "r²SCAN+rVV10 relaxation in our DFT code, with the learned potential PET-MAD choosing the steps, 12 runs (294 to 305 atoms): 147 to 2,963 s each on 16 vCPUs (AMD EPYC, AMD EPYC 9755, Intel Xeon).", "a run of our DFT code that needed more memory, 11 runs (294 to 305 atoms): 165 to 725 s each on 16 vCPUs (AMD EPYC, AMD EPYC 9755, Intel Xeon, Intel Xeon 6975P-C).", "r²SCAN+rVV10 single point in our DFT code, with a search for lower electronic states, 8 runs (294 to 305 atoms): 301 to 910 s each on 32 vCPUs (AMD EPYC, Intel Xeon).", "search for the step's paths with the learned potential PET-MAD and D3(BJ) (305 atoms): 6,290 s on 16 vCPUs (Intel Xeon).", "r²SCAN+rVV10 relaxation of a molecule in our DFT code, with the learned potential PET-MAD choosing the steps (11 atoms): 22 s on 8 vCPUs (AMD EPYC).", "r²SCAN+rVV10 single point of a molecule in our DFT code, with a search for lower electronic states (11 atoms): 31 s on 8 vCPUs (AMD EPYC).", "r²SCAN+rVV10 search for saddles and their ends in our DFT code, with the learned potential PET-MAD choosing the steps (305 atoms): 11,865 s on 16 vCPUs (Intel Xeon).", "r²SCAN+rVV10 single point in our DFT code, with a search for lower electronic states, 7 runs (305 atoms): 345 to 898 s each on 16 vCPUs (AMD EPYC, AMD EPYC 9755).", "search for the lowest product with the learned potential PET-MAD and D3(BJ) (305 atoms): 1,191 s on 16 vCPUs (AMD EPYC).", "rev-vdW-DF2 single point in our DFT code, with a search for lower electronic states, 2 runs (294 to 305 atoms): 109 to 193 s each on 32 vCPUs (AMD EPYC).", "RPBE single point in our DFT code, with a search for lower electronic states, 2 runs (294 to 305 atoms): 296 to 472 s each on 16 vCPUs (AMD EPYC, AMD EPYC 9755).", "HSE06-D3(BJ) single point in our DFT code, with a search for lower electronic states (305 atoms): 50 s on one H100.", "ωB97M-V single point in our DFT code, with a search for lower electronic states (305 atoms): 231 s on one H100.", "rev-vdW-DF2 single point of a molecule in our DFT code, with a search for lower electronic states (11 atoms): 13 s on 8 vCPUs (AMD EPYC).", "RPBE single point of a molecule in our DFT code, with a search for lower electronic states (11 atoms): 8 s on 8 vCPUs (AMD EPYC).", "HSE06-D3(BJ) single point of a molecule in our DFT code, with a search for lower electronic states (11 atoms): 28 s on 8 vCPUs (AMD EPYC).", "HSE06-D3(BJ) single point in our DFT code, with a search for lower electronic states (294 atoms): 47 s on one H200.", "rev-vdW-DF2 single points on 4 structures in our DFT code, with a search for lower electronic states (305 atoms): 1,681 s on 32 vCPUs (AMD EPYC 9755).", "RPBE single points on 4 structures in our DFT code, with a search for lower electronic states (305 atoms): 2,848 s on 16 vCPUs (AMD EPYC 9755).", "HSE06-D3(BJ) single points on 4 structures in our DFT code, with a search for lower electronic states (305 atoms): 213 s on one H100.", "r²SCAN+rVV10 force constants by finite differences in our DFT code, 5 runs (294 to 305 atoms): 4,461 to 21,974 s each on 16 vCPUs (AMD EPYC, AMD EPYC 9755, Intel Xeon).", "r²SCAN+rVV10 force constants by finite differences in our DFT code (11 atoms): 328 s on 8 vCPUs (AMD EPYC)."]}